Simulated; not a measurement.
{"property": "binding of a point defect to a dislocation", "host": "Si", "host_structure": "diamond-cubic", "dislocation": "90° Shockley partial", "burgers_vector": "1/6⟨112⟩, 2.22 Å long", "line": "⟨110⟩", "glide_plane": "{111}", "form": "glide set, with the single-period reconstruction, which in r²SCAN lies 0.06 eV/Å above the lowest form found", "defect": "interstitial Li", "series": ["Interstitials at the 90° Shockley partial (single period) in Si, by defect", "Interstitial Li at the dislocations of Si, by dislocation", "Interstitial Li at the 90° Shockley partial (single period) in diamond-cubic elements, by host"], "definition": "The defect's energy in the perfect crystal less that at its best place found at the core, each over the same cell without it, so that a positive value means attraction. The defect is defined by the atoms added and removed, and may take any shape. The main value has the Fermi level at the middle of each method's own gap, and on each side the charge that HSE06 makes stable there, among those found. The cores' own bands keep their filling.", "cell": "A periodic cell of 576 atoms, 15.4 Å long along the line, has two straight dislocations of opposite sign, joined by a ribbon of intrinsic stacking fault. Each lies 19 Å from the nearest other, and the cell was strained to cancel its mean stress, except along the line. One dislocation takes the defect.", "method": "Plane-wave PAW DFT in our DFT code, at 0 K, with no vibrations or spin–orbit coupling. Every run has a cutoff of 330 eV (the middle of its fade, and below the program's default for many elements) and Gaussian smearing of 0.01 eV. r²SCAN relaxed the structures, at its own lattice. The values in HSE06 and a dielectric-dependent r²SCAN hybrid (8.5% exact exchange, which is 1/ε∞ in r²SCAN) are single points on those. Each supercell's energy follows our DFT code's search for lower electronic states, magnetic ones included. The reference is a perfect supercell of 576 atoms with the same length along the line. Forces are under 0.02 eV/Å, at the k-point (¼, ¼, ¼). Charged cells have Kumagai and Oba's correction, with r²SCAN's static permittivity (a mean of 11.7), and the two cells are aligned by the potential at the atoms farthest from the cores. A charge counts only where our own test finds its carriers bound to the defect, and not spread through the cell or along a core. A carrier that only a hybrid's own relaxation would trap is missed.", "search": "At the core the learned potential PET-MAD made 96 relaxations, from unlike hollows and other places and from random leaps. At each charge of the main search another learned potential relaxed 76 starts. In 80 more in all, the interstitial had changed places with a near atom. DFT relaxed 14 structures: the lowest of those, and at other charges its own lowest, and some for their likeness to the crystal's best. The perfect crystal was searched likewise, with 2 in DFT.", "known_errors": "This kind of calculation missed its small check against measurements. In Si, r²SCAN binds neutral O 44% and neutral B 90% more strongly than measured, and neutral Au 53% more weakly, though measurements average over sites. A weaker check of sites, mostly against images of nitride alloys, passed with 9 of 10: in eight cases in GaN, AlN and diamond (four from one experiment) r²SCAN puts the solute on the observed side of the core, as its size alone would, and in GaN it picks the dislocation that gathers more Al, but not the one that gathers more Mg. Binding energies in other hosts, and the charge levels, are unchecked. In 15 repeats, a cell with 1.8 times the atoms changed r²SCAN's binding by 0.025 eV (3%) on average, and by up to 0.08 eV (20%) for a charged dopant in GaAs. In 5, a longer line changed it by 0.016 eV (1%) on average. In 29 random cases, two searches from different seeds, one twice as wide and neither with exchanges of atoms, gave main values within 0.05 eV in 25. For a vacancy and an interstitial in SiC they differed by 0.6 and 0.7 eV (19 and 66%). In 6 cases the energy at some charge differed by over 0.1 eV, so the other charges and the levels are less sure. On 67 bindings in 14 semiconductors, r²SCAN in VASP differed by 0.024 eV (2%) on average, and at most by 0.18 eV (43%), for Cu in InP. That leaves out five in which VASP ended in another spin state, and those in which it gave no value. In 58 tests of r²SCAN, PBEsol and RPBE on small cells, these settings gave forces within 0.5% of those at 600 eV with the default cores.", "doubts": ["Some of these results are doubtful; see the notes after them."], "charge": {"at_the_core": 1, "in_the_perfect_crystal": 1}, "binding_energy_eV": {"r²SCAN": 0.32, "HSE06": 0.3, "dielectric-dependent r²SCAN hybrid": 0.32}, "agreement": "All find attraction. They span 0.02 eV, or 6% of their mean size.", "by_charge": {"+1": {"r²SCAN at the core": "12 Si at 2.64–3.30 Å, 0.0 μB", "r²SCAN in the perfect crystal": "10 Si at 2.44–2.75 Å, 0.0 μB", "binding_eV": {"r²SCAN": 0.32, "HSE06": 0.3}}, "0": {"r²SCAN at the core": "11 Si at 2.47–3.04 Å, 1.0 μB, but not stable while the clean core is neutral, so the core itself may hold these carriers", "r²SCAN in the perfect crystal": "leaves electrons in a band"}, "−1": {"r²SCAN at the core": "leaves electrons in a band", "r²SCAN in the perfect crystal": "not calculated"}}, "charge_levels": {"about": "Transitions between the charges that count, in eV above the perfect crystal's valence edge, so with no shallow, hydrogen-like ones. HSE06 has only the charges that r²SCAN makes stable, or nearly so, in or near its gap, at the core or in the crystal. The core's are given only within the window in which the clean core stays neutral, as judged by the clean array's bands and by opening a bond to trap two carriers.", "r²SCAN": {"crystal's_gap": 0.77, "in_the_perfect_crystal": "none found", "window": [0.08, 0.59], "at_the_core": "none found", "binding_eV_with_the_Fermi_level_at_the_window's_ends": [0.32, 0.32]}, "HSE06": {"crystal's_gap": 1.15, "in_the_perfect_crystal": "none found", "window": [0.1, 0.98], "at_the_core": "none found", "binding_eV_with_the_Fermi_level_at_the_window's_ends": [0.3, 0.3]}}, "by_place": {"about": "r²SCAN's binding at each unlike place that it relaxed, with the charge +1 there and in the perfect crystal.", "columns": ["x from the core's middle (Å)", "y", "the clean site's volume (% over the crystal's)", "nearest atoms", "binding (eV)"], "rows": [[3.0, 1.3, 1.3, "12 Si at 2.64–3.30 Å", 0.32], [0.3, -0.9, -0.5, "10 Si at 2.48–3.08 Å", 0.22], [-0.3, 1.7, 3.9, "10 Si at 2.52–3.09 Å", 0.16], [3.7, -1.6, -1.0, "11 Si at 2.47–2.99 Å", 0.09], [3.2, 1.5, 1.8, "10 Si at 2.47–3.03 Å", 0.08], [2.9, 4.4, 3.7, "10 Si at 2.47–2.84 Å", 0.06], [-1.5, -5.2, -4.1, "10 Si at 2.41–2.73 Å", 0.01], [0.6, -4.4, -4.8, "10 Si at 2.39–2.88 Å", -0.03]]}, "structures_in_r²SCAN": {"about": "Of the main states. Atoms are given in Å from the guest, with z along the line, and at the core y normal to {111}. The crystal's nearest neighbours are 2.36 Å apart. An interstitial's clean site is the six nearest atoms of the clean cell. A Löwdin charge depends on its basis, and suits only a comparison of the two places.", "clean_core": {"period_ang": 3.85, "in_7.70_ang_of_line": {"rings_of_3_4_5_or_7_atoms": {"5": 2, "7": 6}, "atoms_without_their_four_usual_neighbours": {}}, "shortest_and_longest_bonds_ang": {"Si–Si": [2.31, 2.45]}, "least_and_greatest_bond_angle_deg": [97, 134]}, "at_the_core": {"ang_from_the_core's_middle": 3.2, "side": "away from the extra half-plane (stretched)", "clean_site's_Voronoi_volume_percent_over_the_crystal's": 1.3, "electron's_potential_energy_at_the_clean_site_over_the_far_atoms'_eV": -0.11, "nearest_atoms": "12 Si at 2.64–3.30 Å", "host_atoms_that_moved_over_0.3_bonds": 2, "Lowdin_charge_e": 0.75, "moment_added_to_the_cell_muB": 0.0, "charge_correction_eV": 0.07, "atoms": ["Li 0.00 0.00 0.00", "Si 2.48 -0.92 0.09", "Si -2.01 -0.88 -1.58", "Si -1.40 1.45 -1.80", "Si 2.26 1.49 0.10", "Si -0.81 -0.92 2.45", "Si -1.92 -1.87 0.62", "Si -1.15 1.45 2.11", "Si 0.99 2.17 -1.83", "Si 1.49 -1.67 2.15", "Si 1.58 -1.83 -2.00", "Si 1.10 2.28 2.04", "Si -2.45 2.21 0.17", "Si -0.58 -1.85 -3.12"]}, "in_the_perfect_crystal": {"nearest_atoms": "10 Si at 2.44–2.75 Å", "host_atoms_that_moved_over_0.3_bonds": 0, "Lowdin_charge_e": 0.75, "moment_added_to_the_cell_muB": 0.0, "charge_correction_eV": 0.07, "atoms": ["Li 0.00 0.00 0.00", "Si 1.15 -0.81 -1.99", "Si 0.00 2.44 0.00", "Si -2.30 -0.81 0.00", "Si 1.15 -0.81 1.99", "Si -2.24 1.58 0.00", "Si 1.12 1.58 -1.94", "Si -1.12 -1.59 -1.94", "Si 1.12 1.58 1.94", "Si -1.12 -1.59 1.94", "Si 2.24 -1.59 0.00"]}}, "notes_on_the_results": {"doubts": ["With the guest taken out again, the dislocation relaxed up to 0.42 eV below the clean cell in r²SCAN. In every method such a fall is taken off the binding of each state whose core has changed in that way, which for the main one is 0.42 eV in r²SCAN, 0.43 eV in HSE06 and 0.43 eV in the dielectric-dependent r²SCAN hybrid. A state that is only about halfway there is unsure by the whole fall, and a level includes any difference between its two charges' falls."]}, "run_times": ["r²SCAN relaxation of the host alone in the dipole's cell, with a search for lower electronic states, in our DFT code (576 atoms): 340 s on 32 vCPUs (AMD EPYC).", "a search of a defect's sites and shapes, with the learned potential PET-MAD, 2 runs (576 atoms): 196 to 281 s each on 16 vCPUs (Intel Xeon).", "r²SCAN relaxation of the defect in the dipole's cell, with a search for lower electronic states, in our DFT code, 14 runs (577 atoms): 25 to 64 s each on one H100.", "relaxations with a learned potential, and not DFT, 11 runs (577 atoms): 4 to 22 s each on one shared H100.", "r²SCAN relaxation of the host after the guest has left, in the dipole's cell, with a search for lower electronic states, in our DFT code (576 atoms): 36 s on one H100.", "HSE06 single point of the defect in the dipole's cell, with a search for lower electronic states, in our DFT code, 3 runs (577 atoms): 50 to 56 s each on one H100.", "HSE06 single point of the host alone in the dipole's cell, with a search for lower electronic states, in our DFT code (576 atoms): 47 s on one H200.", "HSE06 single point of the host after the guest has left, in the dipole's cell, with a search for lower electronic states, in our DFT code (576 atoms): 47 s on one H100.", "r²SCAN relaxation of carriers that the clean core traps, in the dipole's cell, with a search for lower electronic states, in our DFT code, 2 runs (576 atoms): 328 to 1,663 s each on 32 vCPUs (AMD EPYC).", "dielectric-dependent r²SCAN hybrid single point of the defect in the dipole's cell, with a search for lower electronic states, in our DFT code (577 atoms): 63 s on one H100.", "dielectric-dependent r²SCAN hybrid single point of the host alone in the dipole's cell, with a search for lower electronic states, in our DFT code (576 atoms): 59 s on one H200.", "dielectric-dependent r²SCAN hybrid single point of the host after the guest has left, in the dipole's cell, with a search for lower electronic states, in our DFT code (576 atoms): 61 s on one H100.", "r²SCAN relaxation of the host alone in the perfect supercell, with a search for lower electronic states, in our DFT code (576 atoms): 321 s on 32 vCPUs (AMD EPYC).", "r²SCAN relaxation of the defect in the perfect supercell, with a search for lower electronic states, in our DFT code, 2 runs (577 atoms): 25 to 32 s each on one H100.", "HSE06 single point of the defect in the perfect supercell, with a search for lower electronic states, in our DFT code (577 atoms): 47 s on one H100.", "HSE06 single point of the host alone in the perfect supercell, with a search for lower electronic states, in our DFT code (576 atoms): 47 s on one H100.", "dielectric-dependent r²SCAN hybrid single point of the defect in the perfect supercell, with a search for lower electronic states, in our DFT code (577 atoms): 60 s on one H100.", "dielectric-dependent r²SCAN hybrid single point of the host alone in the perfect supercell, with a search for lower electronic states, in our DFT code (576 atoms): 56 s on one H200."]}